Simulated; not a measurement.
{"formula": "SnV2(P2O7)2", "space_group": "P1", "property": "relaxed structure and formation energy", "method": {"name": "r²SCAN+U (U = 1 eV on V)", "program": "dft", "known_error": "On oxides and halides with a U in our tests, it missed measured formation enthalpies by 0.03 eV per atom and volumes by 1% on average. Its competing phases and elements may have used any of our builds. Put on one zero, their energies agreed within 0.13 meV per atom in nine of ten, but about one magnetic run in fifty ended in another state."}, "notes": ["The values with spin–orbit coupling rest on a further run, with no atom moved and the spins started along c. All the others leave it out.", "The hull is built from a list of measured and predicted phases of these elements, in the same method. Most of those were relaxed by a learned potential and then loosely by DFT, which in a few left the potential's cell as it was.", "The energies of the metals with a U, and of O₂, F₂ and Cl₂, each have a shift that is fitted to measured formation enthalpies.", "A label such as V1 counts that element's sites, in the structure's order.", "Our list of phases has no other structure of this formula, so none was compared.", "In our tests on oxides, the gap in r²SCAN with a U missed measured ones by 0.5 eV on average, and was about as often too wide as too narrow.", "r²SCAN+U can choose the wrong magnetic order, or give one to a crystal that really has none."], "caution": "Some of these results are doubtful; see the notes after them.", "structure": {"cell": {"a": 4.834, "b": 7.132, "c": 7.91, "alpha": 89.75, "beta": 86.56, "gamma": 74.26}, "sites": [["Sn", "1a", 0.0287, -0.0023, -0.0065], ["V", "1a", 0.1005, 0.9628, 0.5087], ["V", "1a", 0.595, 0.4747, 0.0115], ["P", "1a", 0.0837, 0.5801, 0.7632], ["P", "1a", 0.1197, 0.3499, 0.2617], ["P", "1a", 0.4781, 0.1932, 0.7146], ["P", "1a", 0.7207, 0.7398, 0.3056], ["O", "1a", 0.0185, 0.7581, 0.6554], ["O", "1a", 0.1777, 0.1747, 0.3723], ["O", "1a", 0.2318, 0.6178, 0.9211], ["O", "1a", 0.2618, 0.0702, 0.7256], ["O", "1a", 0.3114, 0.4086, 0.6598], ["O", "1a", 0.389, 0.4107, 0.2142], ["O", "1a", 0.4803, 0.7962, 0.441], ["O", "1a", 0.5834, 0.2081, 0.8945], ["O", "1a", 0.6299, 0.7234, 0.1256], ["O", "1a", 0.7154, 0.1274, 0.5808], ["O", "1a", 0.819, 0.5119, 0.8071], ["O", "1a", 0.8959, 0.5236, 0.3615], ["O", "1a", 0.9256, 0.8697, 0.3032], ["O", "1a", 0.9679, 0.3103, 0.1021]], "relaxed_in": "r²SCAN+U (U = 1 eV on V)", "before_relaxation": {"source": "a guess, made by putting other elements into another crystal's structure, and relaxing or resizing it with learned potentials", "space_group": "P1", "cell": {"a": 4.876, "b": 7.089, "c": 8, "alpha": 89.37, "beta": 86.54, "gamma": 74.87}, "sites": [["Sn", "1a", 0, 0, 0], ["V", "1a", 0.1018, 0.9622, 0.5093], ["V", "1a", 0.5937, 0.4775, 0.01], ["P", "1a", 0.1012, 0.5752, 0.7592], ["P", "1a", 0.1054, 0.3533, 0.2649], ["P", "1a", 0.483, 0.1864, 0.7171], ["P", "1a", 0.7174, 0.743, 0.303], ["O", "1a", 0.0307, 0.7461, 0.6447], ["O", "1a", 0.1699, 0.1824, 0.379], ["O", "1a", 0.2577, 0.6246, 0.9077], ["O", "1a", 0.271, 0.0615, 0.7239], ["O", "1a", 0.3226, 0.4018, 0.6613], ["O", "1a", 0.3637, 0.4164, 0.2036], ["O", "1a", 0.4733, 0.799, 0.4306], ["O", "1a", 0.5773, 0.2084, 0.8966], ["O", "1a", 0.642, 0.7231, 0.1229], ["O", "1a", 0.7249, 0.1217, 0.5905], ["O", "1a", 0.8445, 0.5051, 0.8161], ["O", "1a", 0.8899, 0.5285, 0.3615], ["O", "1a", 0.917, 0.8777, 0.3032], ["O", "1a", 0.9366, 0.307, 0.1163]]}}, "values": {"formation_energy_eV_per_atom": -2.434, "energy_above_hull_meV_per_atom": 0, "band_gap_eV": 1.53, "gap_is_direct": true, "least_direct_gap_eV": 1.53, "density_g_per_cm3": 3.6, "volume_Å3_per_atom": 12.48, "magnetic_order": "ferromagnetic", "kind_of_order_is_decided_in_this_method": false, "net_moment_μB_per_formula_unit": 4.0, "formation_energy_with_spin_orbit_eV_per_atom": -2.433, "band_gap_with_spin_orbit_eV": 1.52, "dimensions_of_bonding": 3, "is_polar": true, "nearest_neighbours_Å": {"P–O": 1.49, "V–O": 1.94, "Sn–O": 2.33}, "neighbours": {"Sn": "5 O at 2.33 to 2.68 Å [3 more O at 3.19 to 3.26 Å]", "V1 and V2": "6 O at 1.94 to 2.15 Å [VO₆ octahedron, uneven bonds, angles 84 to 93°]", "P1, P2, P3 and P4": "4 O at 1.49 to 1.62 Å", "O1, O2, O6, O7, O9, O10 and O11": "1 P at 1.49 to 1.53 Å and 1 V at 1.94 to 2.05 Å (P–O–V 126 to 159°)", "O3, O4, O8 and O13": "1 P at 1.53 to 1.55 Å, 1 V at 1.95 to 2.15 Å (P–O–V 124 to 131°) and 1 Sn at 2.44 to 2.68 Å", "O5 and O12": "2 P at 1.58 to 1.62 Å (131 to 133° apart)", "O14": "1 P at 1.56 Å, 1 V at 2.03 Å (P–O–V 128°) and 1 Sn at 2.33 Å"}, "shortest_distances_of_other_pairs_Å": {"Sn–V": 3.48}, "lowest_mixture_of_other_formulas": [{"formula": "VPO4", "space_group": "Cmcm", "share_of_atoms": 0.429, "formation_energy_eV_per_atom": -2.574, "structure_is_from": "the Materials Project"}, {"formula": "VP3O9", "space_group": "Cc", "share_of_atoms": 0.309, "formation_energy_eV_per_atom": -2.471, "structure_is_from": "the Materials Project"}, {"formula": "Sn2P2O7", "space_group": "P-1", "share_of_atoms": 0.262, "formation_energy_eV_per_atom": -2.155, "structure_is_from": "the Materials Project"}], "energy_above_that_mixture_meV_per_atom": -2}, "notes_on_the_results": {"notes": ["DFT reaches this structure both by itself and after a learned potential has taken the relaxation's first steps. No distortion of lower symmetry was looked for, except any that an order of spins or orbitals brings, so the crystal may be unstable against one.", "Another state ties with parallel spins, which are shown by convention.", "The lowest orders that were compared lie within 1 meV per magnetic atom of each other, so in this method the crystal would order only below about 10 K, if at all, unless other pairs of spins couple more strongly.", "Through its 5 O, Sn shares an edge with 1 V, and corners with 3 V and 5 P. Through its 6 O, V1 shares corners with 2 Sn and 6 P. Through its 6 O, V2 shares an edge with 1 Sn, and corners with 1 Sn and 6 P. Through their 4 O, P1, P2 and P4 each share corners with 1 Sn, 3 V and 1 P (P–O–P 131 to 133°). Through its 4 O, P3 shares corners with 2 Sn, 3 V and 1 P (P–O–P 131°).", "The formation energy is relative to grey Sn, V's fitted energy, black P (measured enthalpies usually start from red P or else from white P, which lies higher) and O₂'s fitted energy.", "The magnetic order is undecided, since the lowest states are too close to rank with confidence.", "The gap depends on the order: in r²SCAN+U and on the same k-points, another state, with opposed spins and no net moment, has a gap that is 0.14 eV wider.", "Occupations of the d shells' natural orbitals, out of 1 for each spin, with U = 1 eV on V: V1, majority 0.99 × 2, 0.24, 0.19, 0.13 and minority 0.20, 0.17, 0.10, 0.07, 0.06; V2, majority 0.99 × 2, 0.25, 0.19, 0.14 and minority 0.21, 0.18, 0.10, 0.07, 0.05.", "The electrons with a U may settle in several states, and this is the lowest that a search found in this cell.", "The band gap is direct, at the zone-boundary point k = (0.5, 0.5, 0). Both edges of the gap belong to the majority spin. The conduction bands are as low at a point near k = (0.33, 0.2, −0.33), to within 0.01 eV. Here k is in the reciprocal axes of the conventional cell."]}, "run_times": {"relaxation_and_ground_state": ["The learned potential PET-OMat, first guess at the structure, which DFT may not use (21 atoms): 11 s on 4 vCPUs (Intel Xeon).", "r²SCAN+U single point, 26 runs (spin-polarised): from 17 s (21 atoms, 40 k-points, light settings) to 1.9 min (42 atoms, 96 k-points) on 16 vCPUs (AMD EPYC), summing to 15 min.", "r²SCAN+U single point, 3 runs (21 atoms, light settings): from 24 s to 30 s (both of those: 24 k-points, spin-polarised) on 4 vCPUs (AMD EPYC), summing to 82 s.", "r²SCAN+U search for the lowest filling of the orbitals, 3 runs (21 atoms, 12 k-points, spin-polarised, light settings): 41 s to 1.9 min each on 4 vCPUs (AMD EPYC), summing to 4.4 min.", "r²SCAN+U relaxation, 2 runs (21 atoms, spin-polarised): 31 s (24 k-points, 7 steps) and 54 s (40 k-points, 10 steps) on 16 vCPUs (AMD EPYC).", "r²SCAN+U single point with band energies, 3 runs (21 atoms, spin-polarised): from 16 s (24 k-points, bands at 20 k-points) to 88 s (192 k-points, bands at 155 k-points) on 16 vCPUs (AMD EPYC), summing to 2.9 min.", "r²SCAN+U+SOC single point with band energies (21 atoms, 24 k-points, bands at 20 k-points): 2.4 min on 16 vCPUs (AMD EPYC).", "Together these used 6.1 vCPU-hours."]}}